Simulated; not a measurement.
{"formula": "AgCuInF6", "space_group": "C2/c", "property": "Bader charges", "method": {"name": "r²SCAN+U (U = 3 eV on Cu), with Bader's analysis of the density", "program": "our DFT code", "known_error": "In our tests on over 100 crystals, our DFT code's and VASP's mean charges of an element differed by 0.01 e in the median, and by about 0.3 e at most, in perchlorates, where our DFT code's match a calculation with all the electrons."}, "notes": ["A Bader charge is not an oxidation state: in a salt it's usually smaller, and in an alloy it also counts how the atoms share the space.", "Our own script averages the atoms' charges, and gives any maximum of the density on a bond between two like atoms of a non-metal or metalloid to those atoms.", "The remaining notes are on the crystal's structure and ground state.", "In our tests on five chlorides and bromides, the gap in r²SCAN with a U was up to 1.5 eV too narrow. We have tested no fluoride, whose gap may be several eV too narrow.", "r²SCAN+U can choose the wrong magnetic order, or give one to a crystal that really has none.", "Where Cu is beyond divalent, the gap and the moments can be false: r²SCAN with a U gave both to LaCuO₃, whose films are paramagnetic metals (Wang et al., arXiv:2504.07369, 2025).", "With a U, an order of the d orbitals can distort a crystal far more than it really does."], "caution": "The crystal's structure or ground state is in some doubt; see the notes after the results.", "values": {"mean_charges_e": {"Ag": 0.84, "Cu": 1.44, "In": 2.18, "F": -0.74}, "mean_basin_volumes_Å3": {"Ag": 20.4, "Cu": 9.0, "In": 11.5, "F": 15.0}}, "structure": {"cell": {"a": 5.39, "b": 9.693, "c": 10.038, "beta": 90.73}, "sites": [["Ag", "4a", 0, 0, 0], ["Cu", "4e", 0, 0.3314, 0.25], ["In", "4e", 0, 0.6627, 0.25], ["F", "8f", 0.1371, 0.4992, 0.14], ["F", "8f", 0.1797, 0.1831, 0.1356], ["F", "8f", 0.2, 0.1815, 0.6481]], "relaxed_in": "r²SCAN+U (U = 3 eV on Cu)", "starting_structure": "a calculated one from the Alexandria database"}, "ground_state": {"method": "r²SCAN+U", "program": "our DFT code", "energy_above_hull_meV_per_atom": 47, "magnetic_order": "antiferromagnetic", "kind_of_order_is_decided_in_this_method": false}, "notes_on_the_results": {"notes": ["The remaining notes are on the crystal's structure and ground state.", "The crystal's relaxation began in space group P-31c with 18 atoms in the primitive cell, and didn't keep that symmetry.", "The magnetic order is undecided, since the lowest states are too close to rank with confidence.", "The gap depends on the order: in r²SCAN+U and on the same k-points, another state, with a net moment of 1.0 μB per formula unit, has a gap that is 0.09 eV narrower."]}, "run_times": {"this_property": ["Our DFT code, r²SCAN+U single point with Bader charges (18 atoms, 160 k-points, spin-polarised): 56 s on 16 vCPUs (AMD EPYC)."]}}